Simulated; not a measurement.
{"formula": "Rb2ZrTe3", "space_group": "P2_1/c", "property": "relaxed structure and formation energy", "method": {"name": "r²SCAN+rVV10", "program": "dft"}, "notes": ["DFT took every step of the relaxation. No distortion of lower symmetry was looked for, except any that an order of spins or orbitals brings, so the crystal may be unstable against one.", "The values with spin–orbit coupling rest on a further run, with no atom moved. All the others leave it out.", "The hull is built from a list of measured and predicted phases of these elements, in the same method. Most of those were relaxed by a learned potential and then loosely by DFT, which in a few left the potential's cell as it was.", "In our tests the cohesive energies of 22 transition metals missed by 0.4 eV per atom on average, and a compound carries its elements' errors in proportion.", "A label such as Rb1 counts that element's sites, in the structure's order.", "The formation energy is relative to bcc Rb, ω-Zr (lower in r²SCAN+rVV10 than its usual form) and trigonal Te.", "Without spin–orbit coupling, a narrow gap in r²SCAN+rVV10 of a compound of Sb, Te, Hg or Tl can be too wide as well as too narrow."], "caution": "Some of these results are doubtful; see the notes after them.", "values": {"formation_energy_eV_per_atom": -1.22, "energy_above_hull_meV_per_atom": 0, "cohesive_energy_eV_per_atom": 3.75, "band_gap_eV": 0.52, "gap_is_direct": false, "least_direct_gap_eV": 0.56, "density_g_per_cm3": 4.7, "volume_Å3_per_atom": 37.96, "magnetic_order": "none", "formation_energy_with_spin_orbit_eV_per_atom": -1.216, "band_gap_with_spin_orbit_eV": 0.45, "least_direct_gap_with_spin_orbit_eV": 0.45, "dimensions_of_bonding": 3, "is_polar": false, "nearest_neighbours_Å": {"Zr–Te": 2.83, "Rb–Te": 3.5}, "neighbours": {"Rb1": "6 Te at 3.50 to 3.94 Å and 1 Rb at 3.93 Å [1 more Te at 4.54 Å]", "Rb2": "8 Te at 3.57 to 4.39 Å, 1 Rb at 3.93 Å and 2 Zr at 4.41 and 4.52 Å [1 more Te at 4.58 Å]", "Zr": "6 Te at 2.83 to 3.06 Å and 2 Zr at 3.49 Å [ZrTe₆ octahedron, angles 84 to 99°]", "Te1": "2 Zr at 2.88 and 3.06 Å (72° apart) and 5 Rb at 3.57 to 4.24 Å", "Te2": "2 Zr at 2.86 and 2.97 Å (74° apart) and 4 Rb at 3.50 to 3.60 Å", "Te3": "2 Zr at 2.83 and 3.02 Å (73° apart) and 5 Rb (4 at 3.63 to 3.88 and 1 at 4.39 Å)"}, "lowest_mixture_of_other_formulas": [{"formula": "Rb4ZrTe4", "space_group": "P4_2/nmc", "share_of_atoms": 0.75, "formation_energy_eV_per_atom": -1.233, "structure_is_from": "Alexandria"}, {"formula": "ZrTe2", "space_group": "P-3m1", "share_of_atoms": 0.25, "formation_energy_eV_per_atom": -1.057, "structure_is_from": "the Materials Project"}], "energy_above_that_mixture_meV_per_atom": -30}, "structure": {"cell": {"a": 9.951, "b": 14.031, "c": 6.978, "beta": 110.76}, "sites": [["Rb", "4e", 0.0955, 0.1289, 0.1327], ["Rb", "4e", 0.346, 0.0578, 0.6897], ["Zr", "4e", 0.2929, 0.7461, 0.3072], ["Te", "4e", 0.0865, 0.647, -0.032], ["Te", "4e", 0.2746, 0.5848, 0.5714], ["Te", "4e", 0.4775, 0.1808, 0.3074]], "relaxed_in": "r²SCAN+rVV10", "before_relaxation": {"source": "a calculated one from the Materials Project", "space_group": "P2_1/c", "cell": {"a": 9.852, "b": 14.515, "c": 7.036, "beta": 108.1}, "sites": [["Rb", "4e", 0.0963, 0.1335, 0.0794], ["Rb", "4e", 0.3464, 0.0465, 0.6744], ["Zr", "4e", 0.2966, 0.748, 0.3253], ["Te", "4e", 0.0907, 0.6524, 0.0074], ["Te", "4e", 0.2766, 0.5886, 0.5904], ["Te", "4e", 0.4746, 0.1857, 0.3033]]}}, "notes_on_the_results": {"notes": ["With a gap as narrow as this crystal's, r²SCAN+rVV10 can put the wrong valley lowest, as it does in Ge.", "Through its 6 Te, Zr shares faces with 2 Zr. That count leaves out Rb.", "Learned potentials relaxed some other structures of this formula and put them higher, and DFT didn't calculate them, so one may still be lower.", "No moments survive from a start with parallel spins.", "The band gap is indirect, from the zone-boundary point k = (0.5, 0, 0) to Γ. The least direct gap lies at Γ. Here k is in the reciprocal axes of the conventional cell."], "on_the_method": {"known_error": "On compounds with a large volume per atom in our tests, it missed measured formation enthalpies by 0.06 eV per atom and volumes by 1.7% on average. Its competing phases and elements may have used any of our builds. Put on one zero, their energies agreed within 0.13 meV per atom in nine of ten, but about one magnetic run in fifty ended in another state."}}, "run_times": {"relaxation_and_ground_state": ["The learned potential PET-MAD, first guess at the structure, which DFT may not use (24 atoms): 26 s on 4 vCPUs (Intel Xeon).", "r²SCAN+rVV10 single point, 5 runs (24 atoms): from 18 s (12 k-points, spin-polarised) to 21 s (48 k-points) on 16 vCPUs (AMD EPYC), summing to 95 s.", "r²SCAN+rVV10 single point (24 atoms, 12 k-points): 25 s on 4 vCPUs (AMD EPYC).", "r²SCAN+rVV10 relaxation, 6 runs (24 atoms): from 18 s (48 k-points, 4 steps) to 1.8 min (24 k-points, 15 steps) on 16 vCPUs (AMD EPYC), summing to 4.1 min.", "r²SCAN+rVV10 single point with band energies, 2 runs (24 atoms, 40 k-points): 40 s (bands at 40 k-points) and 81 s (bands at 77 k-points) on 16 vCPUs.", "r²SCAN+rVV10+SOC single point with band energies (24 atoms, 12 k-points, bands at 13 k-points): 43 s on 16 vCPUs (AMD EPYC).", "Together these used 2.3 vCPU-hours."]}}